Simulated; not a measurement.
{"formula": "Y5Ga2Sb2", "space_group": "Cmce", "property": "Bader charges", "method": {"name": "r²SCAN+rVV10, with Bader's analysis of the density", "program": "our DFT code", "known_error": "In our tests on over 100 crystals, our DFT code's and VASP's mean charges of an element differed by 0.01 e in the median, and by about 0.3 e at most, in perchlorates, where our DFT code's match a calculation with all the electrons."}, "notes": ["Sites are numbered by element in the order of the structure's list, and are given only where an element's atoms differ by 0.05 e or more.", "A Bader charge is not an oxidation state: in a salt it's usually smaller, and in an alloy it also counts how the atoms share the space.", "Our own script averages the atoms' charges, and gives any maximum of the density on a bond between two like atoms of a non-metal or metalloid to those atoms.", "Electrons between the atoms, as in an electride, count as an atom's unless the density has a maximum there.", "The values leave out spin–orbit coupling."], "caution": "The crystal's structure or ground state is in some doubt; see the notes after the results.", "values": {"mean_charges_e": {"Y": 1.57, "Ga": -2.04, "Sb": -1.89}, "charges_of_unlike_sites_e": {"Y1": 1.49, "Y2": 1.59}, "mean_basin_volumes_Å3": {"Y": 17.7, "Ga": 32.8, "Sb": 42.2}}, "structure": {"cell": {"a": 15.262, "b": 7.907, "c": 7.912}, "sites": [["Y", "4a", 0, 0, 0], ["Y", "16g", 0.1298, 0.1695, 0.332], ["Ga", "8f", 0, 0.1242, 0.6233], ["Sb", "8d", 0.2054, 0, 0]], "relaxed_in": "r²SCAN+rVV10", "starting_structure": "a calculated one from the Alexandria database"}, "ground_state": {"method": "r²SCAN+rVV10", "program": "our DFT code", "energy_above_hull_meV_per_atom": 0, "magnetic_order": "ferromagnetic"}, "notes_on_the_results": {"notes": ["The remaining notes are on the crystal's structure and ground state.", "DFT often gives a metal weak moments that the real one lacks, so this one's may not be real."]}, "run_times": {"this_property": ["Our DFT code, r²SCAN+rVV10 single point with Bader charges (18 atoms, 200 k-points, spin-polarised): 1.9 min on 16 vCPUs (AMD EPYC)."]}}